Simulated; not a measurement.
{"formula": "Cr2RuRh", "space_group": "Pmmn", "property": "Bader charges", "method": {"name": "r²SCAN, with Bader's analysis of the density", "program": "our DFT code", "known_error": "In our tests on over 100 crystals, our DFT code's and VASP's mean charges of an element differed by 0.01 e in the median, and by about 0.3 e at most, in perchlorates, where our DFT code's match a calculation with all the electrons."}, "notes": ["A Bader charge is not an oxidation state: in a salt it's usually smaller, and in an alloy it also counts how the atoms share the space.", "Our own script averages the atoms' charges, and gives any maximum of the density on a bond between two like atoms of a non-metal or metalloid to those atoms.", "Electrons between the atoms, as in an electride, count as an atom's unless the density has a maximum there.", "The remaining notes are on the crystal's structure and ground state.", "r²SCAN puts the magnetic metals Cr, Fe and Co too low in energy beside many of their compounds, so one that has been made can seem unstable, most of all where that element is among its competing phases.", "r²SCAN can give a metal moments that are too large, or that the real one lacks, and can choose the wrong order.", "r²SCAN's large moments on Cr made several metals' volumes over 5% too large in our tests."], "caution": "The crystal's structure or ground state is in some doubt; see the notes after the results.", "structure": {"origin_choice": 2, "cell": {"a": 4.278, "b": 5.498, "c": 4.54}, "sites": [["Cr", "4e", 0.25, 0.501, 0.1805], ["Ru", "2a", 0.25, 0.25, 0.692], ["Rh", "2b", 0.25, 0.75, 0.6845]], "relaxed_in": "r²SCAN", "starting_structure": "a calculated one from the Alexandria database"}, "values": {"mean_charges_e": {"Cr": 0.78, "Ru": -0.69, "Rh": -0.86}, "mean_basin_volumes_Å3": {"Cr": 10.2, "Ru": 16.6, "Rh": 16.5}}, "ground_state": {"method": "r²SCAN", "program": "our DFT code", "energy_above_hull_meV_per_atom": 55, "magnetic_order": "antiferromagnetic"}, "notes_on_the_results": {"notes": ["The remaining notes are on the crystal's structure and ground state.", "In its magnetic order, a distortion strains the crystal by up to 0.3% and shifts atoms by up to 0.04 Å, which is averaged out in the structure that is given."]}, "run_times": {"this_property": ["Our DFT code, r²SCAN single point with Bader charges (16 atoms, 448 k-points, spin-polarised): 57 s on 16 vCPUs (AMD EPYC)."]}}